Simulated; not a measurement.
{"formula": "Sc3Ni2Pd", "space_group": "P4/mmm", "property": "relaxed structure and formation energy", "method": {"name": "r²SCAN", "program": "dft", "known_error": "On alloys and other crystals with few anions or none in our tests, it missed measured formation enthalpies by 0.05 eV per atom and volumes by 1.5% on average. Its competing phases and elements may have used any of our builds. Put on one zero, their energies agreed within 0.13 meV per atom in nine of ten, but about one magnetic run in fifty ended in another state."}, "notes": ["A learned potential took the relaxation's first steps, and DFT finished it. No distortion of lower symmetry was looked for, except any that an order of spins or orbitals brings, so the crystal may be unstable against one.", "The hull is built from a list of measured and predicted phases of these elements, in the same method. Most of those were relaxed by a learned potential and then loosely by DFT, which in a few left the potential's cell as it was.", "In our tests the cohesive energies of 22 transition metals missed by 0.4 eV per atom on average, and a compound carries its elements' errors in proportion.", "The states at the Fermi level are averaged over about 0.1 eV.", "A label such as Sc1 counts that element's sites, in the structure's order.", "The formation energy is relative to hcp Sc (ferromagnetic in r²SCAN, unlike the real metal; the moments lower that metal by about 40 meV per Sc atom), ferromagnetic fcc Ni and fcc Pd (ferromagnetic in r²SCAN, unlike the real metal; the moments lower that metal by about 10 meV per Pd atom).", "Our list of phases has no other structure of this formula, so none was compared."], "values": {"formation_energy_eV_per_atom": -0.611, "energy_above_hull_meV_per_atom": 2, "cohesive_energy_eV_per_atom": 4.86, "band_gap_eV": 0.0, "states_at_fermi_level_per_eV_per_atom": 0.62, "unenhanced_sommerfeld_coefficient_mJ_per_K2_per_mol_of_atoms": 1.46, "density_g_per_cm3": 6.08, "volume_Å3_per_atom": 16.34, "magnetic_order": "none", "dimensions_of_bonding": 3, "is_polar": false, "nearest_neighbours_Å": {"Sc–Ni": 2.73, "Sc–Pd": 2.83}, "neighbours": {"Sc1": "8 Ni at 2.75 Å and 6 Sc (2 at 3.11 and 4 at 3.19 Å)", "Sc2": "4 Ni at 2.73 Å, 4 Pd at 2.83 Å and 6 Sc (1 at 3.11, 4 at 3.19 and 1 at 3.44 Å)", "Ni": "8 Sc (4 at 2.73 and 4 at 2.75 Å), 5 Ni (1 at 3.14 and 4 at 3.19 Å) and 1 Pd at 3.25 Å", "Pd": "8 Sc at 2.83 Å, 4 Pd at 3.19 Å and 2 Ni at 3.25 Å"}, "lowest_mixture_of_other_formulas": [{"formula": "ScNi", "space_group": "Pm-3m", "share_of_atoms": 0.667, "formation_energy_eV_per_atom": -0.466, "structure_is_from": "the Materials Project"}, {"formula": "ScPd", "space_group": "Pm-3m", "share_of_atoms": 0.333, "formation_energy_eV_per_atom": -0.908, "structure_is_from": "the Materials Project"}], "energy_above_that_mixture_meV_per_atom": 2}, "structure": {"cell": {"a": 3.188, "c": 9.648}, "sites": [["Sc", "1a", 0, 0, 0], ["Sc", "2g", 0, 0, 0.3218], ["Ni", "2h", 0.5, 0.5, 0.1629], ["Pd", "1d", 0.5, 0.5, 0.5]], "relaxed_in": "r²SCAN", "before_relaxation": {"source": "a calculated one from the Alexandria database", "space_group": "P4/mmm", "cell": {"a": 3.208, "c": 9.732}, "sites": [["Sc", "1a", 0, 0, 0], ["Sc", "2g", 0, 0, 0.3227], ["Ni", "2h", 0.5, 0.5, 0.1634], ["Pd", "1d", 0.5, 0.5, 0.5]]}}, "notes_on_the_results": {"notes": ["The relaxed crystal is itself among the listed phases, one from Alexandria.", "No lower state came from starting with parallel or opposed spins."]}, "run_times": {"relaxation_and_ground_state": ["The learned potential PET-OMat, first guess at the structure, which DFT may not use (6 atoms): 9 s on 4 vCPUs (AMD EPYC).", "r²SCAN single point, 13 runs: from 6 s (6 atoms, 324 k-points, light settings) to 37 s (12 atoms, 200 k-points, spin-polarised, light settings) on 4 vCPUs (AMD EPYC), summing to 2.8 min.", "r²SCAN relaxation (6 atoms, 384 k-points, 4 steps): 15 s on 4 vCPUs (AMD EPYC).", "r²SCAN relaxation (6 atoms, 968 k-points, 5 steps): 10 s on 16 vCPUs (AMD EPYC).", "r²SCAN single point with band energies (6 atoms, 432 k-points, bands at 234 k-points): 17 s on 4 vCPUs (AMD EPYC).", "Together these used 17 vCPU-minutes."]}}